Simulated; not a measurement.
{"formula": "Zr3Pd4P4", "space_group": "Immm", "property": "electric field gradients and quadrupole couplings", "method": {"name": "r²SCAN", "program": "dft", "known_error": "In our tests on 74 crystals, 83 quadrupole couplings of various elements lay typically 10% from the measured ones, and within 25% four times in five, though small ones can be far off."}, "notes": ["The gradients are for atoms at rest. Vzz is the tensor's principal value of largest size. A coupling is the size of eQVzz/h, for the isotope's tabulated quadrupole moment Q (Stone, IAEA, INDC(NDS)-0833, 2021). A site's number counts its element's sites in the structure's order."], "caution": "Some of these results are doubtful; see the notes after them.", "values": {"sites": {"Zr1": {"Vzz_1e21_V_per_m2": 2.26, "asymmetry": 0.88, "Vzz_axis": "along b", "isotope": "91Zr", "quadrupole_coupling_size_MHz": 9.61, "highest_NQR_line_MHz": 2.59}, "Zr2": {"Vzz_1e21_V_per_m2": 5.48, "asymmetry": 0.78, "Vzz_axis": "along b", "isotope": "91Zr", "quadrupole_coupling_size_MHz": 23.3, "highest_NQR_line_MHz": 6.39}, "Pd": {"Vzz_1e21_V_per_m2": null}, "P1": {"Vzz_1e21_V_per_m2": 1.2, "asymmetry": 0.52}, "P2": {"Vzz_1e21_V_per_m2": 6.02, "asymmetry": 0.24}}}, "structure": {"cell": {"a": 3.642, "b": 7.477, "c": 12.93}, "sites": [["Zr", "2a", 0, 0, 0], ["Zr", "4j", 0.5, 0, 0.3826], ["Pd", "8l", 0, 0.3142, 0.3279], ["P", "4h", 0, 0.2101, 0.5], ["P", "4i", 0, 0, 0.2295]], "relaxed_in": "r²SCAN", "starting_structure": "a calculated one from the Alexandria database"}, "ground_state": {"method": "r²SCAN", "program": "dft", "energy_above_hull_meV_per_atom": 83, "magnetic_order": "none"}, "notes_on_the_results": {"notes": ["In 10²¹ V/m², Vzz comes out as +2.43 (asymmetry 0.71) at Pd. That isn't given as a value, since it's what is left of large parts that cancel, on which our codes have disagreed.", "At P1 and P2, a coarser mesh of k-points may change the gradient by up to a quarter, or by 0.04 × 10²¹ V/m² where it is small.", "Where the asymmetry is near 1, Vzz's sign and axis say little."]}, "run_times": {"this_property": ["r²SCAN single point with electric field gradients (11 atoms, 1,080 k-points): 18 s on 16 vCPUs (Intel Xeon).", "r²SCAN single point with electric field gradients (11 atoms, 540 k-points): 29 s on 4 vCPUs (Intel Xeon).", "Together these used 6.7 vCPU-minutes."]}}